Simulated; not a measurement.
{"material": "amorphous Al₇₁Y₁₈Si₆P₅ oxide", "family": "silicate glasses and oxynitrides", "design": {"base": "Al", "second": "Si", "second_percent": 6, "third": "P", "third_percent": 5, "fourth": "Y", "fourth_percent": 18, "nitrogen": 0}, "nominal_atomic_percent": {"Al": 27.52, "O": 61.24, "P": 1.94, "Si": 2.33, "Y": 6.98}, "method": "One cell of this glass, which learned potentials quenched from the melt and DFT then relaxed. One cell's values scatter about the glass's. Springs kept the hot anions from pairing. So fast a quench leaves more disorder than a real glass has, and the composition may really crystallise or unmix. VASP then calculated the cells in r²SCAN+rVV10 at one k-point, without spin. A cell counts as relaxed if no force is over 0.15 eV/Å. A learned potential proposes how the ions follow a strain or a field, and directions in which it slides are pinned. That can leave one cell's modulus a fifth too high. The moduli are Voigt's averages, an upper bound. Neighbours are counted within 1.32 times the cation's usual distance to its three nearest anions, and their means are over the cations. The mean bond length averages each kind of bond's median. The formation energy is from the elements' crystals and molecules, whose runs had their own cutoff and k-meshes, with no correction. The electrons' responses are plain r²SCAN's. The spectrum is of independent electrons on a finer mesh, with the empty bands raised by HSE06's shift. Tauc's line is fitted where α is 30,000 to 200,000 per cm, and no gap is given where it ends well below the cells' lowest transitions. The index is at 633 nm, from ε∞ in a finite field, with that spectrum's dispersion.", "check_against_measurements": {"summary": "Against measurements on dense films and bulk glasses of oxides and oxynitrides, this method's mean error, and its root-mean-square error in a change, were: density 1% low and 5% (45 cases); Young's modulus 18% low and 21% (29 cases); index 1% high and 3% (34 cases); dielectric constant κ 3% low and 37% (76 cases); Tauc gap 13% low and 23% (31 cases, and 1 with no value). Over amorphous materials of all sorts, they were 1% high and 2% for 50 bond lengths, and 1% high and 13% for 53 coordination numbers. No formation energy or thermal conductivity was compared.", "properties": {"density": {"bar": "met", "least_change_taken_as_resolved": "12%"}, "Young's modulus": {"bar": "missed, with an error in a change of 21% (23% among films), against a bar of 11% and 64% for predicting no change", "least_change_taken_as_resolved": "26%"}, "refractive index": {"bar": "missed, with an error in a change of 4.1% among films, against a bar of 3.5% and 19% for predicting no change", "least_change_taken_as_resolved": "7%"}, "dielectric constant κ": {"bar": "missed, with an error in a change of 37% (45% among films), against a bar of 15% and 90% for predicting no change", "least_change_taken_as_resolved": "57%"}, "Tauc gap": {"bar": "missed, with an error in a change of 23%, against a bar of 9% and 39% for predicting no change", "least_change_taken_as_resolved": "26%"}, "mean bond length": {"bar": "missed, with an error in a change of 2.7% among films, against a bar of 2% and 22% for predicting no change", "least_change_taken_as_resolved": "4%"}, "mean coordination number": {"bar": "missed, with an error in a change of 13% (15% among films), against a bar of 10% and 69% for predicting no change", "least_change_taken_as_resolved": "17%"}}}, "atoms_in_the_cell": {"Al": 27, "O": 60, "P": 2, "Si": 2, "Y": 7}, "density_g_per_cm3": 3.524, "youngs_modulus_gpa": 134.97, "mean_coordination": 4.921, "mean_bond_length_angstrom": 1.916, "formation_energy_ev_per_atom": -3.3, "bulk_modulus_gpa": 99.976, "shear_modulus_gpa": 52.93, "failures": [], "structure_from_the_learned_potential": {"cubic_cell_side_angstrom": 10.484, "positions_angstrom": {"Al": [[5.407, 9.283, 3.943], [5.239, 7.011, 10.203], [8.284, 2.523, 2.383], [0.199, 0.729, 1.541], [3.787, 9.265, 1.105], [7.055, 5.808, 8.345], [5.425, 2.676, 3.362], [7.833, 2.934, 7.763], [4.415, 9.571, 6.698], [2.435, 0.881, 7.202], [10.391, 0.928, 9.095], [3.195, 7.063, 4.968], [9.32, 3.245, 10.044], [0.533, 8.194, 3.168], [5.404, 1.607, 6.394], [2.395, 7.239, 9.602], [0.869, 8.842, 7.296], [4.911, 3.353, 8.822], [7.658, 8.051, 2.73], [5.513, 5.837, 3.06], [8.055, 1.774, 5.243], [4.199, 5.699, 7.716], [8.152, 4.577, 4.682], [6.152, 6.923, 5.485], [9.503, 5.541, 2.198], [6.11, 9.716, 9.415], [8.755, 10.216, 3.609]], "O": [[5.033, 2.826, 5.166], [9.605, 7.78, 10.34], [5.178, 8.757, 0.091], [7.072, 9.729, 3.557], [5.838, 9.288, 7.733], [7.222, 2.254, 3.782], [4.045, 9.38, 2.836], [1.899, 5.648, 10.153], [0.119, 3.91, 8.88], [7.954, 4.322, 8.901], [9.296, 8.529, 3.453], [4.949, 6.243, 1.289], [1.24, 1.77, 2.707], [3.421, 0.42, 0.649], [2.643, 8.0, 0.683], [6.053, 7.558, 3.543], [5.815, 4.171, 2.484], [7.948, 2.871, 0.73], [4.752, 0.02, 5.142], [3.413, 2.562, 3.353], [9.293, 5.863, 5.046], [1.565, 1.416, 8.585], [9.181, 0.446, 5.139], [6.939, 6.802, 9.792], [6.579, 5.411, 4.611], [3.82, 5.929, 3.735], [4.638, 8.045, 5.532], [8.957, 4.05, 3.137], [0.46, 6.567, 2.434], [5.391, 1.548, 2.01], [7.936, 9.058, 1.228], [2.174, 1.658, 5.67], [3.086, 5.934, 6.311], [10.126, 8.156, 6.227], [4.177, 0.865, 7.441], [2.169, 3.796, 1.509], [6.074, 2.763, 7.709], [5.445, 4.966, 9.263], [3.974, 7.035, 8.884], [7.631, 7.877, 5.792], [8.645, 6.43, 7.589], [1.187, 7.599, 8.446], [7.923, 6.369, 2.181], [2.469, 9.561, 6.819], [9.906, 10.225, 0.09], [10.284, 10.106, 7.878], [8.316, 3.341, 6.034], [9.476, 4.881, 0.561], [5.85, 6.084, 7.05], [7.053, 0.968, 6.402], [1.936, 8.098, 4.287], [0.935, 9.813, 2.486], [5.853, 0.82, 9.99], [3.523, 3.952, 7.866], [9.18, 1.0, 2.454], [8.912, 1.883, 8.687], [0.183, 2.017, 0.212], [4.214, 2.748, 10.293], [7.923, 9.438, 9.296], [1.524, 4.059, 3.873]], "P": [[8.85, 9.052, 0.017], [2.042, 3.07, 2.843]], "Si": [[4.755, 1.368, 0.552], [9.009, 7.008, 6.102]], "Y": [[6.952, 4.856, 0.649], [3.046, 3.716, 5.536], [1.954, 3.317, 9.762], [2.558, 6.023, 1.828], [8.244, 9.737, 6.991], [10.196, 5.97, 9.221], [2.529, 0.162, 3.953]]}}, "structure_relaxed_by_dft": {"cubic_cell_side_angstrom": 10.46, "positions_angstrom": {"Al": [[5.395, 9.264, 3.941], [5.226, 6.998, 10.181], [8.253, 2.507, 2.365], [0.203, 0.725, 1.539], [3.77, 9.248, 1.11], [7.036, 5.796, 8.311], [5.411, 2.662, 3.361], [7.806, 2.908, 7.731], [4.406, 9.55, 6.693], [2.428, 0.888, 7.188], [10.368, 0.922, 9.077], [3.177, 7.051, 4.972], [9.29, 3.235, 10.013], [0.532, 8.167, 3.158], [5.397, 1.595, 6.375], [2.38, 7.234, 9.587], [0.871, 8.821, 7.268], [4.89, 3.345, 8.805], [7.633, 8.026, 2.73], [5.503, 5.814, 3.054], [8.07, 1.774, 5.231], [4.188, 5.688, 7.718], [8.14, 4.561, 4.662], [6.132, 6.91, 5.464], [9.483, 5.524, 2.182], [6.108, 9.691, 9.402], [8.74, 10.184, 3.594]], "O": [[5.024, 2.814, 5.152], [9.587, 7.748, 10.335], [5.164, 8.742, 0.102], [7.058, 9.704, 3.557], [5.832, 9.266, 7.719], [7.212, 2.243, 3.781], [4.033, 9.366, 2.838], [1.896, 5.637, 10.129], [0.111, 3.901, 8.846], [7.923, 4.304, 8.866], [9.275, 8.496, 3.446], [4.929, 6.23, 1.291], [1.243, 1.763, 2.696], [3.405, 0.424, 0.644], [2.622, 7.987, 0.695], [6.029, 7.537, 3.532], [5.805, 4.153, 2.479], [7.914, 2.855, 0.715], [4.773, 0.032, 5.149], [3.408, 2.579, 3.343], [9.282, 5.848, 5.017], [1.567, 1.404, 8.579], [9.178, 0.436, 5.122], [6.925, 6.793, 9.76], [6.573, 5.396, 4.602], [3.813, 5.899, 3.754], [4.624, 8.039, 5.514], [8.937, 4.032, 3.114], [0.462, 6.543, 2.423], [5.379, 1.522, 2.021], [7.919, 9.038, 1.234], [2.168, 1.664, 5.655], [3.064, 5.934, 6.323], [10.107, 8.144, 6.2], [4.168, 0.863, 7.431], [2.157, 3.786, 1.498], [6.045, 2.771, 7.683], [5.41, 4.972, 9.226], [3.958, 7.037, 8.874], [7.608, 7.866, 5.763], [8.623, 6.416, 7.558], [1.181, 7.584, 8.42], [7.902, 6.351, 2.177], [2.467, 9.543, 6.795], [9.895, 10.19, 0.092], [10.264, 10.078, 7.861], [8.316, 3.342, 6.016], [9.455, 4.86, 0.55], [5.826, 6.079, 7.025], [7.069, 0.997, 6.414], [1.924, 8.076, 4.28], [0.932, 9.788, 2.483], [5.847, 0.824, 9.965], [3.494, 3.935, 7.854], [9.157, 0.993, 2.441], [8.891, 1.875, 8.666], [0.174, 2.012, 0.213], [4.213, 2.755, 10.289], [7.914, 9.407, 9.281], [1.503, 4.048, 3.858]], "P": [[8.836, 9.022, 0.027], [2.034, 3.065, 2.831]], "Si": [[4.747, 1.368, 0.555], [8.988, 6.996, 6.069]], "Y": [[6.932, 4.843, 0.643], [3.039, 3.735, 5.506], [1.945, 3.319, 9.73], [2.561, 6.002, 1.827], [8.231, 9.709, 6.983], [10.174, 5.956, 9.179], [2.52, 0.171, 3.952]]}}, "run_times": ["melt and quench on the learned potential PET-MAD-S 1.6 (with VASP's single points, to correct its pressure), 6 runs (98 to 103 atoms): 6,250 to 6,791 s each on 4 vCPUs (AMD EPYC).", "r²SCAN+rVV10 relaxation in VASP, 6 runs (98 to 103 atoms): 202 to 364 s each on 16 vCPUs (AMD EPYC, Intel Xeon).", "r²SCAN response to a field in VASP, 4 runs (98 to 103 atoms): 672 to 1,595 s each on 16 vCPUs (AMD EPYC, Intel Xeon).", "r²SCAN+rVV10 force constants in VASP, 4 runs (98 to 103 atoms): 550 to 657 s each on 16 vCPUs (AMD EPYC, Intel Xeon).", "r²SCAN+rVV10 elastic constants in VASP, 6 runs (98 to 103 atoms): 742 to 1,019 s each on 16 vCPUs (AMD EPYC, Intel Xeon).", "HSE06 levels in VASP, 4 runs (98 to 103 atoms): 138 to 276 s each on 16 vCPUs (AMD EPYC).", "r²SCAN optical spectrum in VASP, 4 runs (98 to 103 atoms): 459 to 659 s each on 16 vCPUs (AMD EPYC, Intel Xeon)."]}